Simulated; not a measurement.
{"formula": "ThNp3S4", "space_group": "Cmmm", "property": "magnetic ground state among collinear orders", "method": {"name": "r²SCAN", "program": "dft", "known_error": "On compounds of Ce, Yb and the actinides in our tests, it told rightly whether a magnet has a net moment or is an antiferromagnet in 29 of 41, and gave moments to 30 of 43 that have no magnetic order."}, "notes": ["The moments are spins alone, and a site's is that within a sphere whose radius is about 0.4 of its atom's shortest bond.", "A label such as Np1 counts that element's sites, in the structure's order.", "The values with spin–orbit coupling rest on a further run, with no atom moved and the spins started along c. All the others leave it out. A small change in an actinide's spin doesn't show that the coupling matters little.", "The polarisation is averaged over about 0.1 eV.", "A partly filled 5f shell has several states in r²SCAN, and a calculation can end in one that is up to 0.1 eV per atom above the lowest, with another gap and another ranking of the magnetic orders. In our tests, r²SCAN's volumes for metals with moments on uranium, plutonium or americium ran from 6% too small to 15% too large.", "The moments on neptunium are the spins alone, without the orbital moment, which opposes the spin and is usually as large or larger. The real moments on neptunium, and their order, may be quite different, and in many such metals they vanish.", "The fillings of the 5f orbitals in these states weren't compared, so some of the difference between them may not be a coupling of the spins.", "DFT can miss strong correlation in the 5f bands of neptunium, so the real states at the Fermi level may be quite different.", "r²SCAN can give a metal moments that are too large, or that the real one lacks, and can choose the wrong order."], "caution": "Some of these results are doubtful; see the notes after them.", "structure": {"cell": {"a": 8.025, "b": 11.32, "c": 3.993}, "sites": [["Th", "2a", 0, 0, 0], ["Np", "2b", 0.5, 0, 0], ["Np", "4f", 0.25, 0.25, 0.5], ["S", "4h", 0.2544, 0, 0.5], ["S", "4i", 0, 0.2522, 0]], "relaxed_in": "r²SCAN", "starting_structure": "a calculated one from the Alexandria database"}, "values": {"magnetic_order": "ferrimagnetic", "kind_of_order_is_decided_in_this_method": false, "net_moment_μB_per_formula_unit": 4.06, "magnetisation_T": 0.26, "site_moments_μB": {"Np1": 3.63, "Np2": [3.66, -3.66]}, "spin_polarisation_at_fermi_level_percent": 7, "with_spin_orbit": {"sizes_of_spin_moments_μB": {"Np": 3.47}, "net_spin_moment_μB_per_formula_unit": 3.91}, "without_it_on_the_same_k_points": {"sizes_of_spin_moments_μB": {"Np": 3.65}, "net_spin_moment_μB_per_formula_unit": 4.08}, "list_of_orders": [{"order": "the ground state's order (spins opposed in all of the Np2–Np2 pairs at 3.98 Å, half of the Np1–Np2 pairs at 4.00 Å, none of the Np1–Np1 pairs at 4.02 Å, none of the Np2–Np2 pairs at 4.02 Å and all at 5.65 Å)", "energy_meV_per_magnetic_atom": -30}, {"order": "spins opposed in none of the Np2–Np2 pairs at 3.98 Å, half of the Np1–Np2 pairs at 4.00 Å, all of the Np1–Np1 pairs at 4.02 Å, all of the Np2–Np2 pairs at 4.02 Å and all at 5.65 Å", "energy_meV_per_magnetic_atom": -29}, {"order": "parallel spins", "energy_meV_per_magnetic_atom": 0}]}, "ground_state": {"method": "r²SCAN", "program": "dft", "energy_above_hull_meV_per_atom": 0}, "notes_on_the_results": {"notes": ["By their coarse meshes of k-points, the list's energies can be several meV off.", "The magnetic order is undecided, since the lowest states are too close to rank with confidence. One of them has opposed spins and no net moment, and the values are for another. Spins are opposed in half of the Np1–Np2 pairs at 4.00 Å and in all of the Np2–Np2 pairs at 4.01 Å. The pairs that S bridges at over 140° are Np–S–Np at 5.66 Å (179°), all opposed.", "This is the lowest state found from nine collinear starts. The list's distances and energies, per Np, are from rougher runs with fewer k-points, on the structure relaxed from parallel spins. With the two compared states relaxed and with the full k-points, this state lies 33 meV per Np below parallel spins. The list leaves out further states, from +10.8 up.", "In its magnetic order, a distortion strains the crystal by up to 0.3%, which is averaged out in the structure that is given."]}}